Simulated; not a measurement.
{"formula": "Mg3Pd2Au", "space_group": "P4/mmm", "property": "Bader charges", "method": {"name": "r²SCAN, with Bader's analysis of the density", "program": "our DFT code", "known_error": "In our tests on over 100 crystals, our DFT code's and VASP's mean charges of an element differed by 0.01 e in the median, and by about 0.3 e at most, in perchlorates, where our DFT code's match a calculation with all the electrons."}, "notes": ["A Bader charge is not an oxidation state: in a salt it's usually smaller, and in an alloy it also counts how the atoms share the space.", "Our own script averages the atoms' charges, and gives any maximum of the density on a bond between two like atoms of a non-metal or metalloid to those atoms.", "Electrons between the atoms, as in an electride, count as an atom's unless the density has a maximum there.", "The values leave out spin–orbit coupling."], "structure": {"cell": {"a": 3.158, "c": 9.809}, "sites": [["Mg", "1a", 0, 0, 0], ["Mg", "2g", 0, 0, 0.3242], ["Pd", "2h", 0.5, 0.5, 0.1627], ["Au", "1d", 0.5, 0.5, 0.5]], "relaxed_in": "r²SCAN", "starting_structure": "a calculated one from the Alexandria database"}, "values": {"mean_charges_e": {"Mg": 1.59, "Pd": -1.62, "Au": -1.55}, "mean_basin_volumes_Å3": {"Mg": 5.6, "Pd": 26.4, "Au": 28.3}}, "ground_state": {"method": "r²SCAN", "program": "our DFT code", "energy_above_hull_meV_per_atom": 5, "magnetic_order": "none"}, "run_times": {"this_property": ["Our DFT code, r²SCAN single point with Bader charges (6 atoms, 864 k-points): 12 s on 4 vCPUs (AMD EPYC)."]}}